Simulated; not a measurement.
{"formula": "C7H12NO5P", "space_group": "P-1", "property": "electric field gradients and quadrupole couplings", "method": {"name": "r²SCAN+rVV10", "program": "dft", "known_error": "In our tests on 74 crystals, 83 quadrupole couplings of various elements lay typically 10% from the measured ones, and within 25% four times in five, though small ones can be far off."}, "notes": ["The gradients are for atoms at rest. Vzz is the tensor's principal value of largest size. A coupling is the size of eQVzz/h, for the isotope's tabulated quadrupole moment Q (Stone, IAEA, INDC(NDS)-0833, 2021). A site's number counts its element's sites in the structure's order.", "Our tests had no ²H, and no ¹⁴N in a molecule. Where water or a CH₃, NH₃ or NH₄ group turns, a measured coupling is an average, and can be far smaller.", "The remaining notes are on the crystal's structure and ground state.", "In a crystal of molecules, the gap in r²SCAN+rVV10 was typically 35 to 45% narrower than by G₀W₀ in our tests."], "caution": "Some of these results are doubtful; see the notes after them.", "values": {"sites": {"C1": {"Vzz_1e21_V_per_m2": 3.2, "asymmetry": 0.12}, "C2": {"Vzz_1e21_V_per_m2": -3.21, "asymmetry": 0.23}, "C3": {"Vzz_1e21_V_per_m2": 1.98, "asymmetry": 0.35}, "C4": {"Vzz_1e21_V_per_m2": 2.85, "asymmetry": 0.83}, "C5": {"Vzz_1e21_V_per_m2": 2.49, "asymmetry": 0.11}, "C6": {"Vzz_1e21_V_per_m2": 2.78, "asymmetry": 0.27}, "C7": {"Vzz_1e21_V_per_m2": 4.9, "asymmetry": 0.09}, "H1": {"Vzz_1e21_V_per_m2": 2.88, "asymmetry": 0.05, "isotope": "2H", "quadrupole_coupling_size_MHz": 0.199, "highest_NQR_line_MHz": 0.152}, "H2": {"Vzz_1e21_V_per_m2": 2.57, "asymmetry": 0.13, "isotope": "2H", "quadrupole_coupling_size_MHz": 0.178, "highest_NQR_line_MHz": 0.139}, "H3": {"Vzz_1e21_V_per_m2": 2.72, "asymmetry": 0.04, "isotope": "2H", "quadrupole_coupling_size_MHz": 0.188, "highest_NQR_line_MHz": 0.143}, "H4": {"Vzz_1e21_V_per_m2": 2.17, "asymmetry": 0.02, "isotope": "2H", "quadrupole_coupling_size_MHz": 0.15, "highest_NQR_line_MHz": 0.114}, "H5": {"Vzz_1e21_V_per_m2": 2.95, "asymmetry": 0.09, "isotope": "2H", "quadrupole_coupling_size_MHz": 0.204, "highest_NQR_line_MHz": 0.158}, "H6": {"Vzz_1e21_V_per_m2": 2.69, "asymmetry": 0.09, "isotope": "2H", "quadrupole_coupling_size_MHz": 0.186, "highest_NQR_line_MHz": 0.144}, "H7": {"Vzz_1e21_V_per_m2": 2.94, "asymmetry": 0.07, "isotope": "2H", "quadrupole_coupling_size_MHz": 0.203, "highest_NQR_line_MHz": 0.156}, "H8": {"Vzz_1e21_V_per_m2": 2.52, "asymmetry": 0.06, "isotope": "2H", "quadrupole_coupling_size_MHz": 0.174, "highest_NQR_line_MHz": 0.133}, "H9": {"Vzz_1e21_V_per_m2": 2.75, "asymmetry": 0.09, "isotope": "2H", "quadrupole_coupling_size_MHz": 0.19, "highest_NQR_line_MHz": 0.147}, "H10": {"Vzz_1e21_V_per_m2": 2.85, "asymmetry": 0.08, "isotope": "2H", "quadrupole_coupling_size_MHz": 0.197, "highest_NQR_line_MHz": 0.152}, "H11": {"Vzz_1e21_V_per_m2": 2.77, "asymmetry": 0.1, "isotope": "2H", "quadrupole_coupling_size_MHz": 0.191, "highest_NQR_line_MHz": 0.149}, "H12": {"Vzz_1e21_V_per_m2": 2.67, "asymmetry": 0.08, "isotope": "2H", "quadrupole_coupling_size_MHz": 0.185, "highest_NQR_line_MHz": 0.142}, "P": {"Vzz_1e21_V_per_m2": -3.61, "asymmetry": 0.62}, "O1": {"Vzz_1e21_V_per_m2": 11.4, "asymmetry": 0.83, "isotope": "17O", "quadrupole_coupling_size_MHz": 7.06, "highest_NQR_line_MHz": 1.92}, "O2": {"Vzz_1e21_V_per_m2": 17.2, "asymmetry": 0.74, "isotope": "17O", "quadrupole_coupling_size_MHz": 10.6, "highest_NQR_line_MHz": 2.94}, "O3": {"Vzz_1e21_V_per_m2": 8.35, "asymmetry": 0.21, "isotope": "17O", "quadrupole_coupling_size_MHz": 5.17, "highest_NQR_line_MHz": 1.54}, "O4": {"Vzz_1e21_V_per_m2": 8.24, "asymmetry": 0.19, "isotope": "17O", "quadrupole_coupling_size_MHz": 5.1, "highest_NQR_line_MHz": 1.52}, "O5": {"Vzz_1e21_V_per_m2": 11.7, "asymmetry": 0.76, "isotope": "17O", "quadrupole_coupling_size_MHz": 7.22, "highest_NQR_line_MHz": 1.99}, "N": {"Vzz_1e21_V_per_m2": 2.59, "asymmetry": 0.4, "Vzz_axis": "towards a neighbouring C", "isotope": "14N", "quadrupole_coupling_size_MHz": 1.28, "highest_NQR_line_MHz": 1.09}}}, "structure": {"cell": {"a": 5.094, "b": 9.493, "c": 10.241, "alpha": 111.34, "beta": 103.41, "gamma": 88.11}, "sites": [["C", "2i", 0.0269, 0.2246, 0.4387], ["C", "2i", 0.0699, 0.7057, 0.3274], ["C", "2i", 0.1206, 0.8004, 0.4722], ["C", "2i", 0.1293, 0.4119, 0.7241], ["C", "2i", 0.223, 0.3426, 0.4912], ["C", "2i", 0.2738, 0.4377, 0.6356], ["C", "2i", 0.3805, 0.8451, 0.2737], ["H", "2i", 0.0134, 0.8499, 0.6734], ["H", "2i", 0.1209, 0.9005, 0.9141], ["H", "2i", 0.0211, 0.5652, 0.9029], ["H", "2i", 0.2265, 0.4346, 0.9382], ["H", "2i", 0.2732, 0.8925, 0.5157], ["H", "2i", 0.2734, 0.9494, 0.3033], ["H", "2i", 0.337, 0.3588, 0.4204], ["H", "2i", 0.3505, 0.5794, 0.9048], ["H", "2i", 0.461, 0.8335, 0.1812], ["H", "2i", 0.4261, 0.5306, 0.6812], ["H", "2i", 0.4596, 0.9331, 0.8531], ["H", "2i", 0.5452, 0.8454, 0.3638], ["P", "2i", 0.2344, 0.1834, 0.0462], ["O", "2i", -0.0567, 0.1937, 0.0768], ["O", "2i", 0.1967, 0.7164, 0.2287], ["O", "2i", 0.2383, 0.0519, 0.9075], ["O", "2i", 0.3046, 0.3394, 0.0515], ["O", "2i", 0.4214, 0.1523, 0.178], ["N", "2i", 0.1858, 0.5041, 0.8771]], "relaxed_in": "r²SCAN+rVV10", "starting_structure": "a measured one from the Crystallography Open Database"}, "ground_state": {"method": "r²SCAN+rVV10", "program": "dft", "energy_above_hull_meV_per_atom": 138, "magnetic_order": "none"}, "notes_on_the_results": {"notes": ["By Löwdin's projections, N's p orbital along the axis of Vzz holds 1.27 electrons, and the two across it 1.42 each on average. These counts move charge from anions to cations, so they compare only between sites with like neighbours, and to about 0.03 electron. In our tests an imbalance of under 0.2 electron followed the gradient poorly.", "Where the asymmetry is near 1, Vzz's sign and axis say little.", "The remaining notes are on the crystal's structure and ground state.", "The crystal's relaxation moved far from the starting structure.", "Its volume ends 8% smaller and its cell's a ends 10% shorter than in the measured structure from which it began. The calculation leaves out thermal and zero-point expansion."]}, "run_times": {"this_property": ["r²SCAN+rVV10 single point with electric field gradients (52 atoms, 112 k-points): 26 s on 16 vCPUs (Intel Xeon).", "r²SCAN+rVV10 single point (52 atoms, 112 k-points): 40 s on 16 vCPUs (AMD EPYC).", "Together these used 18 vCPU-minutes."]}}